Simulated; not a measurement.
{"formula": "Mn3Pd12As", "space_group": "P4/mmm", "property": "magnetic ground state among collinear orders", "method": {"name": "r²SCAN", "program": "dft", "known_error": "On metals of V to Ni other than oxides and halides in our tests, it told rightly whether a magnet has a net moment or is an antiferromagnet in 82 of 96, made strong magnets' net moments 14% too large on average, and gave moments to 13 of 22 that have no magnetic order. Its competing phases and elements may have used any of our builds. Put on one zero, their energies agreed within 0.13 meV per atom in nine of ten, but about one magnetic run in fifty ended in another state."}, "notes": ["The moments are spins alone, and a site's is that within a sphere whose radius is about 0.4 of its atom's shortest bond.", "A label such as Mn1 counts that element's sites, in the structure's order.", "Moments that are too large can reverse the polarisation's sign, as they do in iron.", "In our tests r²SCAN made most magnetic metals' net moments too large, a few by over half. A weak moment can be several times too large, and even a large one may not be real."], "caution": "Some of these results are doubtful; see the notes after them.", "values": {"magnetic_order": "ferromagnetic", "kind_of_order_is_decided_in_this_method": false, "net_moment_μB_per_formula_unit": 14.91, "magnetisation_T": 0.73, "site_moments_μB": {"Mn1": 4.16, "Mn2": 4.2, "Pd1": 0.3, "Pd2": 0.07, "Pd3": 0.21, "Pd4": 0.25, "Pd5": 0.13}, "spin_polarisation_at_fermi_level_percent": -41, "list_of_orders": [{"order": "parallel spins", "energy_meV_per_magnetic_atom": 0}, {"order": "spins opposed in none of the Mn1–Mn2 pairs at 3.87 Å, none of the Mn1–Mn1 pairs at 3.91 Å and all of the Mn2–Mn2 pairs at 7.87 Å", "energy_meV_per_magnetic_atom": 4.5}, {"order": "spins opposed in none of the Mn1–Mn2 pairs at 3.87 Å, 1/4 of the Mn1–Mn1 pairs at 3.91 Å and none of the Mn2–Mn2 pairs at 7.87 Å", "energy_meV_per_magnetic_atom": 12.4}, {"order": "spins opposed in all of the Mn1–Mn2 pairs at 3.87 Å, none of the Mn1–Mn1 pairs at 3.91 Å and all of the Mn2–Mn2 pairs at 7.87 Å", "energy_meV_per_magnetic_atom": 41}]}, "structure": {"cell": {"a": 3.907, "c": 15.619}, "sites": [["Mn", "1a", 0, 0, 0], ["Mn", "2g", 0, 0, 0.2479], ["Pd", "1c", 0.5, 0.5, 0], ["Pd", "1d", 0.5, 0.5, 0.5], ["Pd", "2h", 0.5, 0.5, 0.2498], ["Pd", "4i", 0, 0.5, 0.1243], ["Pd", "4i", 0, 0.5, 0.3749], ["As", "1b", 0, 0, 0.5]], "relaxed_in": "r²SCAN", "starting_structure": "a calculated one from the Alexandria database"}, "ground_state": {"method": "r²SCAN", "program": "dft", "energy_above_hull_meV_per_atom": 57}, "notes_on_the_results": {"notes": ["By their coarse meshes of k-points, the list's energies can be several meV off.", "The polarisation is averaged over about 0.1 eV, and is negative since it favours the minority spin.", "The magnetic order is undecided, since the lowest states are too close to rank with confidence. One of them has opposed spins and no net moment, and the values are for another.", "This is the lowest state found from 15 collinear starts. The list's distances and energies, per Mn, are from rougher runs with fewer k-points, on the structure relaxed from parallel spins. With the full k-points, and relaxed only where that promised a gain, the best other state lies 1.7 meV per Mn higher. The list leaves out further states, from +16.2 up."]}}